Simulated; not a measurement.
{"subject": "A step of wet etching: the Si–Ge bond of SiH(GeH₃)(OH)–GeH₃, attacked in water by ClO⁻, as an oxidant, with 3 further water molecules", "context": "The cluster is a free molecule that stands for one site of SiGe, with no lattice to hold it. The etchant is met in alkaline hypochlorite. Clusters and etchants are crossed systematically, so this needn't be a workable etch, and one step's rate isn't a film's etch rate.", "cluster_smiles": "O[SiH:1]([GeH3])[GeH3:2]", "etchant_smiles": "[O-:3][Cl:4]", "numbered_atoms": "1 is the centre, 2 leaves it, and 3 or an atom like it attacks, and parts from 4. Protons on N, O, S and halogens are free to move, so the names are of the starting forms.", "total_charge": -1, "method": {"search": "A learned potential (OrbMol-v2), with a correction for the solvent that we fitted to DFT, searched at random for the complexes, intermediates and saddles, with protons passing directly or by way of the other molecules. It kept only paths on which the named etchant breaks the named bond, though a water may bind the centre too, and which leave the cluster's other bonds whole. So an attack by another of the molecules, on another bond or on a capping group may be faster. Most of that search ran on a quicker network that we taught to copy the potential, which then refined the lowest. All structures are closed shells, so no path by way of radicals, or of the solid's own electrons and holes, was searched.", "structures_and_vibrations": "B3LYP-D4 in PySCF, in a C-PCM continuum of water with SMD's radii (but at least 2 Å for metals), then converged the lowest candidates, followed each saddle downhill to both its ends by relaxations in short steps, and gave the vibrations, by differences of its forces. Its basis is def2-SVP on H to F, and def2-TZVP on heavier atoms without the main groups' f functions, with diffuse functions on N, chalcogens and halogens. Every structure, vibration and energy here is from DFT or beyond. ", "energies": "Final energies are single points by PySCF, in the def2-TZVPD basis with density fitting, in SMD's continuum of water at 25 °C, with SMD18's radii for Br and I and at least 2 Å for each metal. Elements past Kr have def2's scalar-relativistic core potentials, and there is no other relativity, no spin–orbit coupling and no counterpoise correction. The second continuum is C-PCM, with 1.2 times the van der Waals radii (1.32 Å for H, and at least 2.4 Å for metals) and no surface tensions. The values in a vacuum are on the same structures. There most ions with two or more negative charges don't bind their last electrons, which only the basis holds in. CCSD(T) is a composite estimate of its basis limit in a vacuum, with ωB97M-V's solvation energy added: Hartree–Fock in quadruple zeta, MP2's correlation extrapolated from triple and quadruple zeta (both by PySCF), and Psi4's DLPNO-CCSD(T) less its local MP2 in triple zeta, with its normal cut-offs, but for a tight one on pairs and looser ones on triples. The bases are jun-cc-pV(n+d)Z for H, B to F and Al to Cl, cc-pwCVnZ for the d block, and aug-cc-pwCVnZ less its highest diffuse shell for the heavier p block, with core potentials from Cu on. The d block's outer cores and the heavier p block's d shells are correlated, and other cores are frozen. On 14 small reactions of ours, the local approximation was 0.014 eV (0.6% of their mean size) from canonical CCSD(T) on average, and at most 0.04 eV (3%), and bound every complex a little too weakly.", "charges_and_bond_orders": "Charges, Wiberg's bond orders (both in intrinsic atomic orbitals) and frontier levels are ωB97M-V's in SMD. Atoms are numbered by their lines in that point's own structure, and angles are in degrees.", "free_energies": "A free energy adds to each method's energy the zero-point and thermal terms of a rigid rotor and harmonic oscillator, with Grimme's free-rotor entropy for soft modes, at 1 mol/L. Each state is the lowest arrangement that was found for it, with no symmetry number or entropy of conformers, so values are for one bond. Changes of conformer and of hydrogen bonds, the moves of protons away from an intermediate's centre or within the reactants' and products' complexes, and a metal's uptake of water are all taken to be fast.", "barriers_and_rates": "The barrier is the largest rise in free energy along the path, from the separate reactants, their complex, or any intermediate that is reached before that rise's top. B3LYP-D4, with estimated thermal terms, judges which minima off the path are so reached. But where such a minimum seemed deep enough to raise the barrier, and its way in lay within about 30 kJ/mol of that top, ωB97M-V at 25 °C settles it for all methods. Every method's barrier is along the path that is lowest by ωB97M-V, which needn't be its own lowest. Rates are Eyring's, with no tunnelling or recrossing. The continuum is that of pure water at 25 °C at every temperature, which is a rough stand-in for a hot or concentrated bath, and its own entropy is counted in the energy. Bringing molecules together costs a gas's entropy here, so a barrier from the separate reactants probably grows too fast with temperature, by roughly 15 kJ/mol in 100 K, and these rates give no reliable activation energy."}, "known_errors": "These calculations missed their check against measurements, in every method. On 31 measured rates of molecules in water, ωB97M-V's barriers are 13 kJ/mol (17%) off on average, which is over a hundredfold in rate. It orders 49 of 53 clearly different pairs of molecules' rates rightly, but its differences are about as far off as the measured ones are large. Against 19 etch rates of Si, Ge and their compounds, each taken as one site's barrier, it's 27 kJ/mol (30%) off, and orders only 16 of 21 clear pairs rightly, so it doesn't predict selectivities. Its 22 activation energies are 30 kJ/mol (51%) too low on average. No molecule tested an oxidation, fluoride's attack on Si, or any bond of Si or Ge but Si–O, and nothing tested HfO₂, ZrO₂, a low-k film or any III–V compound but AlN. For bonds of Ge, ωB97M-V rightly makes SiGe slower than Si in TMAH, but with a barrier 40 kJ/mol (46%) too high. That of Ge in H₂O₂ is 57 (83%) too high, which wrongly makes it slower than Si there, though it really etches far faster. The products' complex is the lowest oxidised form that was found, which may lie further steps beyond the last saddle. The search sought only the transfer of the oxidant's O, and not of its Cl, which may be much faster. In our own tests, three new searches in place of the one, with an earlier and less thorough way of following them up, moved 102 barriers by 4 kJ/mol (6%) on average, 13 of them by over 10, and by at most 26. Converging and vibrating the structures again in a triple-zeta basis on every atom moved 21 smaller cases' barriers by 1.2 kJ/mol (1.4%) on average, and by at most 4. The forces leave out the grid's response. Adding it, on a finer grid, moved 34 structures' free energies by 0.3 kJ/mol on average (0.4% of a typical barrier), and by at most 3.", "separate_reactants": {"about": "The zero of every level is the cluster alone at 1 mol/L, and the etchant together with its waters at 1 mol/L, each in the continuum.", "cluster": {"centre": "Si2", "centre's_charge": 0.78, "centre's_neighbours": [{"atoms": "Si2–Ge4", "group": "GeH₃, which leaves", "length_ang": 2.397, "bond_order": 0.95, "charge": 0.18}, {"atoms": "Si2–O1", "group": "OH", "length_ang": 1.675, "bond_order": 0.74, "charge": -0.91, "hydrogen_bonds_accepted": 0, "angle_from_the_leaving_atom": 111}, {"atoms": "Si2–Ge3", "group": "GeH₃", "length_ang": 2.397, "bond_order": 0.95, "charge": 0.18, "angle_from_the_leaving_atom": 110}, {"atoms": "Si2–H6", "group": "H", "length_ang": 1.485, "bond_order": 0.93, "charge": -0.14, "angle_from_the_leaving_atom": 110}], "highest_filled_eV": -9.087, "lowest_empty_eV": 0.9}, "etchant_with_its_waters": {"molecules": "OCl⁻ + 3 H₂O", "highest_filled_eV": -9.177, "imaginary_modes_counted_as_real_per_cm": ["35i"]}}, "mechanism": "oxidation in one step", "lowest_path_found": [{"point": "the reactants' complex", "molecules": "Ge₂SiH₈O + OCl⁻ + 3 H₂O", "free_energy_at_25_C_kJ_per_mol": {"ωB97M-V": 18.4, "PBE0-D3(BJ)": 14.2, "r²SCAN-D4": 12.4, "LC-ωPBE-D3(BJ)": 19.5, "ωB97M-V in C-PCM": 21.5}, "energy_without_thermal_terms_by_ωB97M-V_kJ_per_mol": -48.9, "centre": "Si2", "centre's_charge": 0.77, "centre's_neighbours": [{"atoms": "Si2–Ge4", "group": "GeH₃, which leaves", "length_ang": 2.397, "bond_order": 0.95, "charge": 0.17}, {"atoms": "Si2–O1", "group": "OH", "length_ang": 1.658, "bond_order": 0.77, "charge": -0.92, "hydrogen_bonds_accepted": 1, "angle_from_the_leaving_atom": 111}, {"atoms": "Si2–Ge3", "group": "GeH₃", "length_ang": 2.398, "bond_order": 0.94, "charge": 0.19, "angle_from_the_leaving_atom": 110}, {"atoms": "Si2–H11", "group": "H", "length_ang": 1.488, "bond_order": 0.92, "charge": -0.15, "angle_from_the_leaving_atom": 109}]}, {"point": "saddle 1", "what": "Between the two ends of its descents, Si2–O5 forms, Ge4–O5 forms, Si2–Ge4 breaks and O5–Cl6 breaks.", "unstable_mode_per_cm": "99i", "that_mode_mostly_changes": ["Si2–O5"], "free_energy_at_25_C_kJ_per_mol": {"ωB97M-V": 39.4, "PBE0-D3(BJ)": 45.3, "r²SCAN-D4": 38.7, "LC-ωPBE-D3(BJ)": 47.3, "ωB97M-V in C-PCM": 36.6}, "energy_without_thermal_terms_by_ωB97M-V_kJ_per_mol": -32.4, "centre": "Si2", "centre's_charge": 0.78, "centre's_neighbours": [{"atoms": "Si2–Ge4", "group": "GeH₃, which leaves", "length_ang": 2.399, "bond_order": 0.93, "charge": 0.17}, {"atoms": "Si2–O1", "group": "OH", "length_ang": 1.688, "bond_order": 0.72, "charge": -0.87, "hydrogen_bonds_accepted": 1, "angle_from_the_leaving_atom": 121}, {"atoms": "Si2–Ge3", "group": "GeH₃", "length_ang": 2.393, "bond_order": 0.94, "charge": 0.18, "angle_from_the_leaving_atom": 117}, {"atoms": "Si2–O5", "group": "O(Cl)", "length_ang": 2.348, "bond_order": 0.17, "charge": -0.73, "hydrogen_bonds_accepted": 2, "angle_from_the_leaving_atom": 80}, {"atoms": "Si2–H11", "group": "H", "length_ang": 1.513, "bond_order": 0.84, "charge": -0.21, "angle_from_the_leaving_atom": 97}], "other_changing_bonds": [{"atoms": "Ge4–O5", "length_ang": 3.065, "bond_order": 0}]}, {"point": "the products' complex", "molecules": "Ge₂SiH₈O₂ + Cl⁻ + 3 H₂O", "free_energy_at_25_C_kJ_per_mol": {"ωB97M-V": -419.7, "PBE0-D3(BJ)": -399.1, "r²SCAN-D4": -410.2, "LC-ωPBE-D3(BJ)": -410.6, "ωB97M-V in C-PCM": -424.7}, "energy_without_thermal_terms_by_ωB97M-V_kJ_per_mol": -495.5, "centre": "Si2", "centre's_charge": 1.24, "centre's_neighbours": [{"atoms": "Si2–Ge4", "group": "GeH₃(O), which leaves", "length_ang": 3.189, "bond_order": 0, "charge": 0.82}, {"atoms": "Si2–O1", "group": "OH", "length_ang": 1.652, "bond_order": 0.77, "charge": -0.91, "hydrogen_bonds_accepted": 1}, {"atoms": "Si2–Ge3", "group": "GeH₃", "length_ang": 2.388, "bond_order": 0.93, "charge": 0.16}, {"atoms": "Si2–O5", "group": "O(Ge)", "length_ang": 1.646, "bond_order": 0.76, "charge": -0.96, "hydrogen_bonds_accepted": 1}, {"atoms": "Si2–H11", "group": "H", "length_ang": 1.484, "bond_order": 0.88, "charge": -0.19}]}], "barrier": {"at_25_C_kJ_per_mol": {"ωB97M-V": 39.4, "PBE0-D3(BJ)": 45.3, "r²SCAN-D4": 38.7, "LC-ωPBE-D3(BJ)": 47.3, "ωB97M-V in C-PCM": 36.6}, "range_over_the_methods_kJ_per_mol": 10.7, "that_range_as_percent_of_ωB97M-V's_barrier": 27, "by_ωB97M-V_it_runs": "from the separate reactants to saddle 1", "its_parts_by_ωB97M-V_kJ_per_mol": {"energy_in_a_vacuum": -97.4, "the_continuum": 65.1, "zero_point_energy": 11.9, "thermal_enthalpy": -2.5, "minus_T_times_entropy": 62.4}, "the_same_rise_by_the_structures'_B3LYP-D4_kJ_per_mol": 49.8}, "rates": [{"celsius": 25, "barrier_by_ωB97M-V_kJ_per_mol": 39.4, "log10_of_the_rate_per_second_with_1_mol_per_L_of_etchant": {"ωB97M-V": 5.9, "PBE0-D3(BJ)": 4.9, "r²SCAN-D4": 6.0, "LC-ωPBE-D3(BJ)": 4.5, "ωB97M-V in C-PCM": 6.4}, "log10_of_the_dilute_rate_constant_from_the_separate_reactants_by_ωB97M-V_L_per_mol_s": 5.9}, {"celsius": 80, "barrier_by_ωB97M-V_kJ_per_mol": 50.6, "log10_of_the_rate_per_second_with_1_mol_per_L_of_etchant": {"ωB97M-V": 5.4, "PBE0-D3(BJ)": 4.5, "r²SCAN-D4": 5.5, "LC-ωPBE-D3(BJ)": 4.2, "ωB97M-V in C-PCM": 5.8}}], "another_path": {"mechanism": "oxidation in several steps", "points": ["the reactants' complex", {"point": "saddle 2", "what": "Between the two ends of its descents, Si2–O5 forms.", "unstable_mode_per_cm": "36i", "that_mode_mostly_changes": ["Si2–O5"], "free_energy_at_25_C_kJ_per_mol": {"ωB97M-V": 33.1, "PBE0-D3(BJ)": 39.6, "r²SCAN-D4": 36.1, "LC-ωPBE-D3(BJ)": 39.5, "ωB97M-V in C-PCM": 27.9}, "energy_without_thermal_terms_by_ωB97M-V_kJ_per_mol": -34.5, "centre": "Si2", "centre's_charge": 0.77, "centre's_neighbours": [{"atoms": "Si2–Ge4", "group": "GeH₃, which leaves", "length_ang": 2.383, "bond_order": 0.97, "charge": 0.21}, {"atoms": "Si2–O1", "group": "OH", "length_ang": 1.717, "bond_order": 0.65, "charge": -0.94, "hydrogen_bonds_accepted": 0, "angle_from_the_leaving_atom": 99}, {"atoms": "Si2–Ge3", "group": "GeH₃", "length_ang": 2.392, "bond_order": 0.95, "charge": 0.18, "angle_from_the_leaving_atom": 117}, {"atoms": "Si2–O5", "group": "O(Cl)", "length_ang": 2.403, "bond_order": 0.17, "charge": -0.73, "hydrogen_bonds_accepted": 2, "angle_from_the_leaving_atom": 82}, {"atoms": "Si2–H11", "group": "H", "length_ang": 1.485, "bond_order": 0.89, "charge": -0.17, "angle_from_the_leaving_atom": 116}]}, {"point": "intermediate 1", "what": "an adduct", "molecules": "Ge₂SiH₈O₂Cl⁻ + 3 H₂O", "free_energy_at_25_C_kJ_per_mol": {"ωB97M-V": 23.5, "PBE0-D3(BJ)": 29.0, "r²SCAN-D4": 21.2, "LC-ωPBE-D3(BJ)": 33.2, "ωB97M-V in C-PCM": 14.9}, "energy_without_thermal_terms_by_ωB97M-V_kJ_per_mol": -47.9, "centre": "Si2", "centre's_charge": 0.8, "centre's_neighbours": [{"atoms": "Si2–Ge4", "group": "GeH₃, which leaves", "length_ang": 2.423, "bond_order": 0.88, "charge": 0.15}, {"atoms": "Si2–O1", "group": "OH", "length_ang": 1.795, "bond_order": 0.52, "charge": -0.91, "hydrogen_bonds_accepted": 1, "angle_from_the_leaving_atom": 92}, {"atoms": "Si2–Ge3", "group": "GeH₃", "length_ang": 2.402, "bond_order": 0.93, "charge": 0.16, "angle_from_the_leaving_atom": 115}, {"atoms": "Si2–O5", "group": "O(Cl)", "length_ang": 1.919, "bond_order": 0.41, "charge": -0.72, "hydrogen_bonds_accepted": 1, "angle_from_the_leaving_atom": 82}, {"atoms": "Si2–H11", "group": "H", "length_ang": 1.487, "bond_order": 0.89, "charge": -0.18, "angle_from_the_leaving_atom": 126}]}, {"point": "saddle 3", "what": "Between the two ends of its descents, Ge4–O5 forms, Si2–Ge4 breaks and O5–Cl6 breaks.", "unstable_mode_per_cm": "318i", "that_mode_mostly_changes": ["O5–Cl6", "Ge4–O5", "Si2–O5"], "free_energy_at_25_C_kJ_per_mol": {"ωB97M-V": 44.5, "PBE0-D3(BJ)": 39.5, "r²SCAN-D4": 18.1, "LC-ωPBE-D3(BJ)": 66.2, "ωB97M-V in C-PCM": 35.1}, "energy_without_thermal_terms_by_ωB97M-V_kJ_per_mol": -25.2, "centre": "Si2", "centre's_charge": 0.88, "centre's_neighbours": [{"atoms": "Si2–Ge4", "group": "GeH₃, which leaves", "length_ang": 2.499, "bond_order": 0.74, "charge": 0.16}, {"atoms": "Si2–O1", "group": "OH", "length_ang": 1.771, "bond_order": 0.55, "charge": -0.9, "hydrogen_bonds_accepted": 1, "angle_from_the_leaving_atom": 93}, {"atoms": "Si2–Ge3", "group": "GeH₃", "length_ang": 2.401, "bond_order": 0.92, "charge": 0.15, "angle_from_the_leaving_atom": 111}, {"atoms": "Si2–O5", "group": "O(Cl)", "length_ang": 1.815, "bond_order": 0.5, "charge": -0.68, "hydrogen_bonds_accepted": 1, "angle_from_the_leaving_atom": 72}, {"atoms": "Si2–H11", "group": "H", "length_ang": 1.49, "bond_order": 0.88, "charge": -0.19, "angle_from_the_leaving_atom": 134}], "other_changing_bonds": [{"atoms": "Ge4–O5", "length_ang": 2.593, "bond_order": 0.13}, {"atoms": "O5–Cl6", "length_ang": 1.86, "bond_order": 0.83}]}, "the products' complex"], "barrier_at_25_C_kJ_per_mol": {"ωB97M-V": 44.5, "PBE0-D3(BJ)": 39.6, "r²SCAN-D4": 36.1, "LC-ωPBE-D3(BJ)": 66.2, "ωB97M-V in C-PCM": 35.1}}, "net_reaction": {"about": "That bond's reaction with the neutral reagent, between separate molecules in the continuum with no explicit water, each at 1 mol/L but for water, which is pure. The path's own products may differ from these, as by taking up water. Against eight measured equilibria, ωB97M-V's net reactions are 28 kJ/mol (109%) too favourable for the four in which HF replaces a borate's OH, and 6 (47%) off on average for the rest.", "smiles": "OCl + O[SiH]([GeH3])[GeH3] >> Cl + O[SiH]([GeH3])[O][GeH3]", "free_energy_at_25_C_kJ_per_mol": {"ωB97M-V": -370.8, "PBE0-D3(BJ)": -349.8, "r²SCAN-D4": -362.9, "LC-ωPBE-D3(BJ)": -368.4, "CCSD(T)": -371.2, "ωB97M-V in C-PCM": -370.2}, "energy_without_thermal_terms_by_ωB97M-V_kJ_per_mol": -375.0}, "starts_in_the_search": 8752, "series": ["Si(GeH₃)–GeH₃, with H or OH on the centre, in which what changes is the number of OH groups on the centre", "SiH(GeH₃)(OH)–GeH₃ with each etchant"], "structures_ang": {"the separate cluster": ["O -0.888 0.195 2.021", "Si 0.234 -0.151 0.826", "Ge 0.859 1.815 -0.393", "Ge -0.575 -1.838 -0.672", "H -1.759 0.521 1.744", "H 1.406 -0.667 1.578", "H 1.937 1.473 -1.443", "H 1.424 2.909 0.540", "H -0.359 2.405 -1.136", "H -1.830 -1.343 -1.421", "H -0.950 -3.135 0.079", "H 0.502 -2.183 -1.724"], "the reactants' complex": ["O 0.419 1.512 -0.048", "Si 1.567 0.385 0.354", "Ge 1.748 0.087 2.726", "Ge 1.124 -1.720 -0.705", "O -1.972 0.613 -0.115", "Cl -3.077 1.899 0.016", "O -1.804 -0.112 -2.673", "O -2.156 -0.993 2.015", "O 0.170 1.894 -2.863", "H -0.556 1.190 -0.038", "H 2.868 0.913 -0.137", "H 1.939 1.435 3.458", "H 0.493 -0.585 3.327", "H 2.956 -0.814 3.071", "H 2.192 -2.763 -0.306", "H -0.253 -2.274 -0.285", "H 1.132 -1.601 -2.246", "H -0.514 1.192 -2.936", "H -1.349 -0.967 -2.679", "H -2.093 -0.387 1.226", "H -1.290 -0.919 2.445", "H -1.909 0.115 -1.704", "H 0.364 1.900 -1.903"], "saddle 1": ["O 1.068 1.663 -0.909", "Si 1.367 0.354 0.115", "Ge 1.575 0.789 2.459", "Ge 0.729 -1.870 -0.517", "O -0.952 0.501 0.456", "Cl -1.582 1.997 1.003", "O 0.042 0.725 -3.460", "O -1.938 -1.329 2.177", "O -2.155 -0.015 -1.896", "H 0.188 2.058 -0.803", "H 2.832 0.227 -0.237", "H 0.328 0.506 3.320", "H 2.726 -0.083 3.024", "H 1.984 2.260 2.718", "H -0.740 -2.302 -0.344", "H 1.108 -2.130 -1.996", "H 1.590 -2.842 0.329", "H 0.584 1.085 -2.733", "H -0.778 0.441 -2.993", "H -1.558 -0.661 1.545", "H -1.789 -2.177 1.735", "H -1.747 0.182 -1.006", "H -2.882 0.618 -1.988"], "the products' complex": ["O -0.751 -0.354 -1.520", "Si 0.525 -1.211 -0.914", "Ge 2.603 -0.281 -1.635", "Ge -0.358 -2.180 1.993", "O 0.539 -1.199 0.731", "Cl -1.717 2.793 1.344", "O -2.922 0.003 0.342", "O -0.532 2.299 -1.491", "O 1.078 1.345 1.846", "H -0.670 0.642 -1.558", "H 0.310 -2.602 -1.386", "H 2.710 -0.271 -3.175", "H 2.768 1.170 -1.140", "H 3.790 -1.105 -1.088", "H -1.368 -3.049 1.231", "H -1.017 -1.148 2.913", "H 0.724 -3.006 2.701", "H -2.247 -0.230 -0.326", "H -2.594 0.852 0.710", "H -1.092 2.737 -2.150", "H -0.928 2.540 -0.617", "H 0.219 1.802 1.720", "H 0.932 0.454 1.468"], "saddle 2": ["O -0.380 -2.630 1.823", "Si -0.518 -1.191 0.896", "Ge -1.128 0.468 2.508", "Ge -2.207 -1.886 -0.635", "O -0.467 0.712 -0.571", "Cl -1.743 1.797 -0.877", "O 3.310 0.940 -1.820", "O 1.697 2.066 0.074", "O 0.814 -0.029 -2.835", "H 0.252 -2.601 2.557", "H 0.848 -1.023 0.338", "H -1.048 -0.105 3.948", "H -2.580 0.964 2.324", "H -0.220 1.717 2.475", "H -2.652 -3.346 -0.367", "H -1.735 -1.818 -2.104", "H -3.476 -1.013 -0.526", "H 3.692 1.661 -2.342", "H 2.804 1.388 -1.095", "H 1.891 1.861 1.001", "H 0.845 1.570 -0.128", "H 0.281 0.229 -2.037", "H 1.719 0.269 -2.605"], "intermediate 1": ["O 1.065 0.213 -1.683", "Si 0.281 0.839 -0.194", "Ge 0.499 3.157 -0.785", "Ge -1.839 -0.185 -0.770", "O -0.648 1.218 1.442", "Cl 0.249 2.087 2.641", "O -1.032 -1.259 2.583", "O 0.378 -3.223 1.120", "O 1.488 -2.429 -1.345", "H 0.617 0.427 -2.516", "H 1.368 0.225 0.613", "H 0.222 3.353 -2.299", "H 1.927 3.720 -0.556", "H -0.466 4.114 -0.041", "H -2.232 0.304 -2.190", "H -1.710 -1.724 -0.881", "H -3.060 0.091 0.138", "H -0.656 -1.235 3.475", "H -0.909 -0.345 2.226", "H 0.737 -2.863 0.279", "H -0.085 -2.478 1.561", "H 2.448 -2.548 -1.295", "H 1.360 -1.459 -1.521"], "saddle 3": ["O -1.850 0.178 -0.594", "Si -0.226 0.858 -0.398", "Ge -0.819 3.181 -0.521", "Ge -0.080 0.115 1.984", "O 1.492 1.061 0.151", "Cl 2.670 1.939 -0.988", "O 0.604 -3.309 0.366", "O -1.753 -2.507 -0.918", "O 2.691 -1.458 -0.021", "H -2.485 0.390 0.107", "H 0.185 0.246 -1.692", "H -2.212 3.439 0.111", "H 0.170 4.121 0.213", "H -0.923 3.713 -1.975", "H 1.165 -0.651 2.481", "H -1.305 -0.791 2.290", "H -0.221 1.362 2.896", "H -0.194 -2.988 -0.112", "H 1.300 -2.637 0.199", "H -1.827 -1.521 -0.825", "H -1.722 -2.667 -1.873", "H 3.038 -1.520 -0.923", "H 2.301 -0.555 0.040"]}, "run_times": ["search by a learned potential (OrbMol-v2) plus a model of solvation, 4 runs (11 to 23 atoms): 19 to 1,505 s each on 16 vCPUs (AMD EPYC).", "convergence of saddles, with the descents to their ends, by B3LYP-D4 in C-PCM water, in PySCF, 3 runs (23 atoms): 677 to 879 s each on 8 vCPUs (AMD EPYC, Intel Xeon).", "relaxation of the lowest candidates by B3LYP-D4 in C-PCM water, in PySCF, 3 runs (23 atoms): 440 to 535 s each on 8 vCPUs (AMD EPYC, Intel Xeon).", "vibrations by B3LYP-D4 in C-PCM water, in PySCF, 7 runs (13 to 23 atoms): 136 to 960 s each on 16 vCPUs (AMD EPYC).", "relaxation of the lowest candidates by B3LYP-D4 in C-PCM water, in PySCF, 5 runs (2 to 13 atoms): 16 to 210 s each on 4 vCPUs (AMD EPYC, Intel Xeon).", "vibrations by B3LYP-D4 in C-PCM water, in PySCF, 4 runs (2 to 12 atoms): 7 to 295 s each on 4 vCPUs (AMD EPYC).", "search by a learned potential (OrbMol-v2) plus a model of solvation, 2 runs (2 to 3 atoms): 9 to 51 s each on 4 vCPUs (AMD EPYC).", "def2-TZVPD single points in PySCF, in four functionals in SMD water, and in ωB97M-V also in C-PCM and a vacuum, 11 runs (2 to 23 atoms): 9 to 1,327 s each on 4 vCPUs (AMD EPYC, Intel Xeon)."]}